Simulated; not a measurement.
{"formula": "ZrNi3", "space_group": "R-3m", "property": "plasma frequency and Fermi velocity", "method": {"name": "r²SCAN", "program": "The DFT code and BoltzTraP2 26.3.1", "known_error": "In our tests on 28 metals, its plasma frequencies missed the measured ones by 13% in the median and were mostly too high, most of all in the magnets Fe and FeSn, at 1.7 and 2.6 times the measured."}, "notes": ["BoltzTraP2 interpolated the bands from 165 irreducible k-points. The sums over the Fermi surface are at 300 K, without spin–orbit coupling. The plasma frequency is Drude's, unscreened. All electrons are taken to have one mean free path λ, which isn't calculated. Correlations that make electrons heavier are left out."], "structure": {"cell": {"a": 5.267, "c": 19.2}, "sites": [["Zr", "3a", 0, 0, 0], ["Zr", "6c", 0, 0, 0.2183], ["Ni", "9e", 0.5, 0, 0], ["Ni", "18h", 0.1541, 0.8459, 0.5568]], "relaxed_in": "r²SCAN", "starting_structure": "a calculated one from the Alexandria database"}, "values": {"plasma_frequency_eV": 2.36, "rms_fermi_velocity_1e5_m_per_s": 2.87, "resistivity_times_mean_free_path_1e-16_ohm_m2": 36.4, "lowest_plasma_frequency_eV": 2.22, "highest_plasma_frequency_eV": 2.63, "resistivity_times_mean_free_path_along_best_axis_1e-16_ohm_m2": 24.3, "resistivity_times_mean_free_path_along_worst_axis_1e-16_ohm_m2": 48.5}, "ground_state": {"method": "r²SCAN", "program": "dft", "energy_above_hull_meV_per_atom": 0, "magnetic_order": "none"}, "notes_on_the_results": {"notes": ["The plasma frequency is 2.22 eV in the ab plane and 2.63 along c, with a root mean square of 2.36. On their own k-mesh, these sums have 0.33 states per eV and atom at the Fermi level.", "The resistivity times λ is 48.5 × 10⁻¹⁶ Ω m² in the ab plane and 24.3 along c, with a harmonic mean of 36.4."]}, "run_times": {"this_property": ["r²SCAN single point with band energies (12 atoms, 320 k-points, bands at 72 k-points): 38 s on 4 vCPUs (Intel Xeon).", "r²SCAN single point with band energies, 2 runs (12 atoms, 320 k-points): 12 s (bands at 165 k-points) and 24 s (bands at 320 k-points) on 16 vCPUs (Intel Xeon).", "BoltzTraP2, band interpolation and Boltzmann transport, 2 runs (12 atoms, 4 bands): 3 s (72 irreducible k-points) and 3 s (165 irreducible k-points) on 4 vCPUs (Intel Xeon).", "Together these used 13 vCPU-minutes."]}}